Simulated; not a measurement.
{"series": "Cu(CF3C(O)CC(CF3)O)(hfac)* → Cu(hfac)* + CF3C(O)CC(CF3)O* (hfac is hexafluoroacetylacetonate, C5HO2F6), on the clean faces of conductors", "what_changes": "the face", "about": "These values are gathered from the members' own records, and the series may have further members that aren't given here. A pair of members is compared in the methods that have both. The methods disagree on it if two put it in opposite orders, each by more than any stated margin, and it's otherwise too close to tell if one is within that margin. Signs are counted likewise. A percentage is null where the mean size is within the margin. Agreement between methods doesn't show that they're right.", "quantities": [{"quantity": "the reaction's energy, in eV", "methods_and_checks": ["Plane-wave PAW DFT. rev-vdW-DF2 made the structures and vibrations, from starts that learned potentials proposed, and r²SCAN+rVV10, optB88-vdW and RPBE are single points on those structures. optB88-vdW is close kin to rev-vdW-DF2, so their agreement shows little, and RPBE has no dispersion, so it binds large fragments too weakly. A star marks what is adsorbed. Each fragment is alone in its cell on a clean face, where a film that grows is crowded and rough. Energies are electronic, with no zero-point energy unless they say so. Against 9 binding energies of H, O and small molecules on Ru, Rh and Ir, derived from measurements, the mean absolute error was 0.33 eV (29% of the mean size) in rev-vdW-DF2, 0.49 (43%) in r²SCAN+rVV10, 0.33 (29%) in optB88-vdW and 0.29 (25%) in RPBE. In rev-vdW-DF2, all of them were too strong. RPBE's error is mostly that of NH₃ and two alkanes, which it binds too weakly or not at all. In rev-vdW-DF2, 7 differences between them of over 0.2 eV (0.61 on average) were 25% off, and 100% had the right sign. So rev-vdW-DF2 missed our pass mark (0.2 eV and 25%, with differences under 50% off and 85% right in sign). Trends between faces are barely tested. No measured case had a halogen, a precursor or a large ligand, or was on Mo or a compound. In all 26 whole reactions that were checked against tabulated enthalpies (of metal halides, carbonyls and RuO₄), all four methods put the way from the gaseous precursor to the film too far uphill, by a mean 1.6 to 1.9 eV a molecule (47% to 57% of the mean size). Their spread doesn't show this error, and how it's shared among the steps is unknown."], "members": [{"member": "Cu(111)", "rev-vdW-DF2": 0.06, "r²SCAN+rVV10": 0.14, "optB88-vdW": 0.16, "RPBE": -0.48}, {"member": "η₂-CuAl(001)", "rev-vdW-DF2": -0.63, "r²SCAN+rVV10": -0.52, "optB88-vdW": -0.61, "RPBE": -0.69}, {"member": "θ-CuAl₂(001)", "rev-vdW-DF2": -0.98, "r²SCAN+rVV10": -0.9, "optB88-vdW": -0.99, "RPBE": -1.16}, {"member": "θ-CuAl₂(101)", "note": "Cu(CF3C(O)CC(CF3)O)(hfac)* moves an atom of the slab by 0.88 Å, so it doesn't simply lie on the face as that was cut.", "rev-vdW-DF2": -1.72, "r²SCAN+rVV10": -2.1, "optB88-vdW": -1.64, "RPBE": -0.55}], "agreement": {"margin": 0.05, "all methods but RPBE": {"on_each_member's_sign": {"agree": 4, "disagree": 0}, "on_each_pair's_order": {"agree": 6, "disagree": 0}}, "all methods": {"on_each_member's_sign": {"agree": 3, "disagree": 1}, "on_each_pair's_order": {"agree": 4, "disagree": 2}}, "r²SCAN+rVV10 against rev-vdW-DF2": {"on_each_member's_sign": {"agree": 4, "disagree": 0}, "on_each_pair's_order": {"agree": 6, "disagree": 0}, "mean_difference": -0.0275, "mean_absolute_difference_as_percent_of_the_mean_size": 19.2, "mean_absolute_difference_in_changes_between_members_as_percent_of_their_mean_size": 25.8}, "optB88-vdW against rev-vdW-DF2": {"on_each_member's_sign": {"agree": 4, "disagree": 0}, "on_each_pair's_order": {"agree": 6, "disagree": 0}, "mean_difference": 0.0475, "mean_absolute_difference_as_percent_of_the_mean_size": 6.2, "mean_absolute_difference_in_changes_between_members_as_percent_of_their_mean_size": 6.9}, "RPBE against rev-vdW-DF2": {"on_each_member's_sign": {"agree": 3, "disagree": 1}, "on_each_pair's_order": {"agree": 4, "disagree": 2}, "mean_difference": 0.0975, "mean_absolute_difference_as_percent_of_the_mean_size": 57.5, "mean_absolute_difference_in_changes_between_members_as_percent_of_their_mean_size": 92.3}}}, {"quantity": "the barrier, as the rise from the reactants to the highest of them, the top and the products, in eV", "methods_and_checks": ["Plane-wave PAW DFT. rev-vdW-DF2 made the structures and vibrations, from starts that learned potentials proposed, and r²SCAN+rVV10, optB88-vdW and RPBE are single points on those structures. optB88-vdW is close kin to rev-vdW-DF2, so their agreement shows little, and RPBE has no dispersion, so it binds large fragments too weakly. A star marks what is adsorbed. Each fragment is alone in its cell on a clean face, where a film that grows is crowded and rough. Energies are electronic, with no zero-point energy unless they say so. Against 15 barriers of small molecules on Ru, Rh, Ir and NiAl, derived from measurements (three are those of functionals that match molecular beams, one of them RPBE), the mean absolute error was 0.41 eV (46% of the mean size) in rev-vdW-DF2, 0.50 (55%) in r²SCAN+rVV10, 0.35 (39%) in optB88-vdW and 0.16 (18%) in RPBE. On average rev-vdW-DF2 put the 7 from the gas 0.56 eV (77%) too low, the 5 splittings on the surface 0.29 eV (31%) too low and the 3 recombinations 0.28 eV (22%) too high. In rev-vdW-DF2, 29 differences between them of over 0.2 eV (0.87 on average) were 58% off, and 86% had the right sign. So rev-vdW-DF2 missed our pass mark (0.2 eV and 25%, with differences under 50% off and 85% right in sign). RPBE met it. Trends between faces are barely tested. No measured case had a halogen, a precursor or a large ligand, or was on Mo or a silicide. In all 26 whole reactions that were checked against tabulated enthalpies (of metal halides, carbonyls and RuO₄), all four methods put the way from the gaseous precursor to the film too far uphill, by a mean 1.6 to 1.9 eV a molecule (47% to 57% of the mean size). Their spread doesn't show this error, and how it's shared among the steps is unknown."], "members": [{"member": "Cu(111)", "note": "On a rigid slab the saddle has no imaginary mode, so its lowest one is left out of the rates.", "rev-vdW-DF2": 0.11, "r²SCAN+rVV10": 0.17, "optB88-vdW": 0.16, "RPBE": 0.0}, {"member": "η₂-CuAl(001)", "note": "On the lowest proposed path DFT couldn't converge this step's saddle, so the barrier is only an estimate, which may be too high or too low.", "r²SCAN+rVV10": 0.68, "optB88-vdW": 0.64, "RPBE": 0.83}, {"member": "θ-CuAl₂(001)", "note": "Further bonds part past its top. On a rigid slab the saddle has no imaginary mode, so its lowest one is left out of the rates. The top moves an atom of the slab by 0.8 Å, so it doesn't simply lie on the face as that was cut.", "rev-vdW-DF2": 0.74, "r²SCAN+rVV10": 0.79, "optB88-vdW": 0.72, "RPBE": 0.33}, {"member": "θ-CuAl₂(101)", "note": "Cu(CF3C(O)CC(CF3)O)(hfac)* moves an atom of the slab by 0.88 Å, so it doesn't simply lie on the face as that was cut.", "rev-vdW-DF2": 0.29, "r²SCAN+rVV10": 0.32, "optB88-vdW": 0.3, "RPBE": 0.37}]}]}